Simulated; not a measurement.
{"formula": "MgInGaF6", "space_group": "P312", "property": "surface energy and band edges", "of": {"face": "(2 -1 -1 4)", "termination": "MgInGaF6, with MgInGaF6 at 1.30 Å beneath it as cut"}, "method": {"name": "r²SCAN on a slab, with HSE06 for the band edges that are marked so", "program": "dft", "known_error": "In our tests on ten faces, ionisation energies were on average 0.4 eV off in HSE06 and 0.8 in r²SCAN, and up to 1.1 and 1.7 too low (MgO), and seven faces' affinities 0.3 and 0.4 eV off on average, and up to 0.9 and 1.2; the surface energy is untested."}, "notes": ["The cut breaks 7.4 In–F (2.76 Å), 3.7 Ga–F (1.90 Å) and 3.7 Mg–F (1.99 Å) bonds per nm², for the two new faces together.", "The slab is bare and stoichiometric. A learned potential (PET-OMat) chose its cut and starting positions, from which r²SCAN relaxed it, with its middle held. A reconstruction may have been missed.", "The remaining notes are on the crystal's structure and ground state.", "The gap of a halide in r²SCAN is typically 25 to 35% too narrow, by our tests."], "caution": "Some of these results are doubtful; see the notes after them.", "structure": {"cell": {"a": 5.213, "c": 5.99}, "sites": [["Mg", "1a", 0, 0, 0], ["In", "1d", "1/3", "2/3", 0.5], ["Ga", "1e", "2/3", "1/3", 0], ["F", "6l", 0.3464, 0.0515, 0.823]], "relaxed_in": "r²SCAN", "starting_structure": "a calculated one from the Alexandria database", "slab": {"atoms": 108, "thickness_A": 15.6, "surface_cell": {"a": 9.03, "b": 12.02, "gamma": 90.0}}}, "values": {"surface_energy_J_per_m2": 0.29, "ionisation_energy_eV": 6.73, "electron_affinity_eV": 2.59, "ionisation_energy_hse06_eV": 7.09, "electron_affinity_hse06_eV": 2.25, "gap_at_face_eV": 4.14, "tensile_surface_stress_averaged_over_directions_N_per_m": 0.1, "outer_atoms_move_out_from_slab_middle_A": {"F": {"least": -0.87, "greatest": 0.78}, "In": -0.31, "Ga": -0.43, "Mg": -0.57}}, "ground_state": {"method": "r²SCAN", "program": "dft", "energy_above_hull_meV_per_atom": 34, "magnetic_order": "none"}, "notes_on_the_results": {"notes": ["Relaxing forms new Ga–F bonds of 1.87 Å in place of severed ones.", "It moves F atoms by up to 2.7 Å, so the values are of a face that has rearranged, and may no longer end as it was cut."]}, "run_times": {"this_property": ["The learned potential PET-OMat, first guess at the structure, which DFT may not use (9 atoms): 11 s on 4 vCPUs (AMD EPYC).", "The learned potential PET-OMat, screening and relaxations of candidate slabs, 4 runs (at most 128 atoms): from 80 s (1 face) to 5.4 min (13 faces) on 16 vCPUs, summing to 11 min.", "r²SCAN relaxation in a fixed cell, 7 runs (cell with vacuum): from 21 s (36 atoms, 6 k-points, 6 steps) to 74 s (108 atoms, 4 k-points, 7 steps) on 16 vCPUs (AMD EPYC), summing to 5.1 min.", "r²SCAN single point, 10 runs (cell with vacuum): from 7 s (72 atoms, 2 k-points) to 2.0 min (144 atoms, 4 k-points) on 16 vCPUs, summing to 5.4 min.", "r²SCAN single point, 5 runs: from 11 s (9 atoms, 120 k-points) to 31 s (36 atoms, 6 k-points, cell with vacuum) on 4 vCPUs (AMD EPYC), summing to 95 s.", "r²SCAN single point with band energies, 3 runs (cell with vacuum): from 49 s (54 atoms, 12 k-points, bands at 18 k-points) to 2.2 min (108 atoms, 6 k-points, bands at 12 k-points) on 16 vCPUs (AMD EPYC), summing to 4.1 min.", "r²SCAN single point with band energies (9 atoms, 4×4×4 k-mesh, bands at 1 k-point): 6 s on 4 vCPUs (AMD EPYC).", "HSE06 single point with band energies (9 atoms, 4×4×4 k-mesh, bands at 1 k-point): 16 s on 16 vCPUs (AMD EPYC).", "HSE06 single point, 3 runs (cell with vacuum): from 69 s (36 atoms, 6 k-points) to 85 s (54 atoms, 6 k-points) on 16 vCPUs (AMD EPYC), summing to 3.8 min.", "Together these used 7.9 vCPU-hours.", "These runs were for 5 cuts of its faces together."]}}